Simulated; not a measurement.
{"formula": "Bi17W3O34", "space_group": "P1", "property": "band gap", "method": {"name": "HSE06, without phonons or spin–orbit coupling", "program": "dft", "known_error": "In our one test on a magnet of a 4d or 5d metal HSE06's gap was about 2 eV wider than the measured one, and in 44 magnetic insulators of 3d metals it missed by 0.7 eV on average."}, "notes": ["Those differ slightly, which adds to the error of any difference between the runs, and can by itself fail a check.", "The least direct gap is taken within one spin.", "Spin–orbit coupling, which is left out, may narrow or close this gap.", "In our tests on 266 insulators with bismuth, it took 0.45 eV off the gap in the median, and up to 1.7.", "An atomic sphere holds only a third to three quarters of a 4d or 5d ion's spin.", "Coordinates of k are in the reciprocal axes of the conventional cell.", "The remaining notes are on the crystal's structure and ground state.", "The gap in r²SCAN+U may be too narrow, but a U on Mo or W can also open a gap in a crystal that is really a metal.", "The magnetic orders were compared without spin–orbit coupling, which is strong on W, and can change which is lowest.", "r²SCAN+U can choose the wrong magnetic order, or give one to a crystal that really has none.", "A U can give moments to a compound with one d electron that really has none, as it does the metal SrVO₃, and VO₂, whose ions really pair."], "caution": "Some of these results are doubtful; see the notes after them.", "values": {"band_gap_eV": 1.6, "gap_type": "between opposite spins", "valence_top_at": "zone-boundary point k = (0, 0.5, 0)", "conduction_bottom_at": "zone-boundary point k = (0.5, 0, 0)", "least_direct_gap_eV": 1.66, "least_direct_gap_at": "zone-boundary point k = (0.5, 0, 0)", "band_gap_with_spin_orbit_eV": null, "sizes_of_the_largest_moments_within_atomic_spheres_μB": {"W": 0.33}}, "structure": {"cell": {"a": 10.341, "b": 10.463, "c": 10.461, "alpha": 108.44, "beta": 105.95, "gamma": 113.5}, "sites": [["Bi", "1a", 0, 0, 0], ["Bi", "1a", 0.0115, 0.3308, 0.8562], ["Bi", "1a", 0.1686, 0.063, 0.6854], ["Bi", "1a", 0.2251, 0.387, 0.5405], ["Bi", "1a", 0.2546, 0.7393, 0.4792], ["Bi", "1a", 0.335, 0.103, 0.3966], ["Bi", "1a", 0.411, 0.8191, 0.1866], ["Bi", "1a", 0.4549, 0.1437, 0.0653], ["Bi", "1a", 0.5175, 0.4861, 0.9263], ["Bi", "1a", 0.5844, 0.848, 0.8497], ["Bi", "1a", 0.6783, 0.5384, 0.6707], ["Bi", "1a", 0.715, 0.9201, 0.5848], ["Bi", "1a", 0.7627, 0.2514, 0.457], ["Bi", "1a", 0.8078, 0.5926, 0.359], ["Bi", "1a", 0.8768, 0.9402, 0.2773], ["Bi", "1a", 0.9031, 0.3014, 0.1601], ["Bi", "1a", 0.9681, 0.6614, 0.083], ["W", "1a", 0.0783, 0.6682, 0.7689], ["W", "1a", 0.3243, 0.4261, 0.2467], ["W", "1a", 0.6215, 0.2153, 0.8178], ["O", "1a", 0.05, 0.9364, 0.2024], ["O", "1a", 0.064, 0.2517, 0.0797], ["O", "1a", 0.1554, 0.8752, 0.8316], ["O", "1a", 0.1778, 0.6722, 0.9479], ["O", "1a", 0.1985, 0.6453, 0.6787], ["O", "1a", 0.2218, 0.5031, 0.3558], ["O", "1a", 0.2881, 0.272, 0.667], ["O", "1a", 0.2765, 0.7947, 0.3016], ["O", "1a", 0.2942, 0.2906, 0.372], ["O", "1a", 0.3264, 0.5337, 0.1437], ["O", "1a", 0.3311, 0.2602, 0.1139], ["O", "1a", 0.4476, 0.0638, 0.6453], ["O", "1a", 0.3851, 0.0226, 0.2101], ["O", "1a", 0.517, 0.276, 0.9359], ["O", "1a", 0.4984, 0.8075, 0.6099], ["O", "1a", 0.5429, 0.6063, 0.7883], ["O", "1a", 0.5255, 0.5514, 0.3845], ["O", "1a", 0.5928, 0.2839, 0.5137], ["O", "1a", 0.6421, 0.4118, 0.8101], ["O", "1a", 0.66, 0.1187, 0.9462], ["O", "1a", 0.6391, 0.9975, 0.4022], ["O", "1a", 0.6779, 0.3311, 0.2518], ["O", "1a", 0.7632, 0.6424, 0.1138], ["O", "1a", 0.7763, 0.8838, 0.7923], ["O", "1a", 0.7586, 0.1486, 0.7271], ["O", "1a", 0.8167, -0.0223, 0.0711], ["O", "1a", 0.8706, 0.3852, 0.9881], ["O", "1a", 0.8921, 0.5881, 0.5779], ["O", "1a", 0.9128, 0.6739, 0.8614], ["O", "1a", 0.9896, 0.1959, 0.4033], ["O", "1a", 1.0184, 0.8951, 0.4581], ["O", "1a", 0.9463, 0.4129, 0.6941], ["O", "1a", 0.9771, 0.568, 0.2991], ["O", "1a", 0.9934, 0.1076, 0.7137]], "relaxed_in": "r²SCAN+U (U = 3 eV on W)", "starting_structure": "a calculated one from the Materials Project"}, "ground_state": {"method": "r²SCAN+U", "program": "dft", "energy_above_hull_meV_per_atom": 49, "band_gap_eV": 1.76, "band_gap_with_spin_orbit_eV": 1.58, "magnetic_order": "ferromagnetic", "kind_of_order_is_decided_in_this_method": false}, "notes_on_the_results": {"notes": ["The valence top is in the majority spin, and the conduction bottom in the other.", "HSE06 can hold up moments and open a false gap in a compound of a 4d or 5d metal that is really a metal, as many ruthenates and molybdates are.", "HSE06 with spin–orbit coupling isn't set up here for magnets. The change that the coupling makes in r²SCAN+U would leave a gap of 1.41 eV, but what it does to this partly filled shell there needn't hold in HSE06.", "The remaining notes are on the crystal's structure and ground state.", "The crystal's relaxation moved far from the starting structure.", "The magnetic order is undecided, since the lowest states are too close to rank with confidence. The spins lie 10.3 Å or more apart and hardly couple, so they would be paramagnetic at all but the lowest temperatures.", "The ground state's band edges weren't searched for again with spin–orbit coupling, so its gap with that may be too wide."]}, "run_times": {"this_property": ["HSE06 single point with band energies (54 atoms, 8 k-points, bands at 4 k-points, spin-polarised): 4.0 min on 32 vCPUs (Intel Xeon).", "PBEsol+U single point (54 atoms, 8 k-points, spin-polarised): 46 s on 4 vCPUs (AMD EPYC 9R45).", "PBEsol+U single point (54 atoms, 8 k-points, spin-polarised): 14 s on 16 vCPUs (AMD EPYC 9R45).", "PBEsol+U search for the lowest filling of the orbitals (54 atoms, 8 k-points, spin-polarised, light settings): 4.1 min on 4 vCPUs (Intel Xeon 6975P-C).", "HSE06 single point with band energies (54 atoms, 8 k-points, bands at 4 k-points, spin-polarised): 41 min on 32 vCPUs (AMD EPYC).", "Together these used 25 vCPU-hours."]}}